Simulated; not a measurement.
{"material": "amorphous Ge₄₂Se₅₈", "family": "infrared chalcogenide glasses", "design": {"base": "Ge", "second": "Se", "second_percent": 58, "third": null, "third_percent": 0, "fourth": null, "fourth_percent": 0}, "nominal_atomic_percent": {"Ge": 42.0, "Se": 58.0}, "method": "One cell of this glass, which learned potentials quenched from the melt and DFT then relaxed. One cell's values scatter about the glass's. The melts were cooled under a load, which was chosen to bring six trial glasses near their measured densities. So fast a quench leaves more disorder than a real glass has, and the composition may really crystallise or unmix. VASP then calculated the cells in r²SCAN+rVV10 at one k-point, without spin. A cell counts as relaxed if no force is over 0.15 eV/Å. A learned potential proposes how the ions follow a strain or a field, and directions in which it slides are pinned. That can leave one cell's modulus a fifth too high. The moduli are Voigt's averages, an upper bound. Neighbours are counted within 0.4 Å of the sum of their covalent radii but not across four-membered rings, and their means are over the atoms. The mean bond length averages each kind of bond's median. The formation energy is from the elements' crystals and molecules, whose runs had their own cutoff and k-meshes, with no correction. The electrons' responses are plain r²SCAN's. The spectrum is of independent electrons on a finer mesh, with the empty bands raised by HSE06's shift. Tauc's line is fitted where α is 100,000 to 400,000 per cm. The index is at 1550 nm, from that spectrum alone. The index leaves out the defects' absorption, below the Tauc gap or under 0.25 eV in r²SCAN. A nearly gapless cell's index can be a fifth from the others'.", "check_against_measurements": {"summary": "Against measurements on chalcogenide films and glasses, this method's mean error, and its root-mean-square error in a change, were: density 3% low and 4% (32 cases, and 1 with no value); Young's modulus 14% low and 20% (32 cases); index 7% high and 11% (18 cases); dielectric constant κ 4% high and 24% (8 cases, and 2 with no value); Tauc gap 22% low and 29% (27 cases). Over amorphous materials of all sorts, they were 1% high and 2% for 50 bond lengths, and 1% high and 13% for 53 coordination numbers. Between like materials the Tauc gap did no better than predicting no change. There were too few cases to judge dielectric constant κ. No formation energy or thermal conductivity was compared.", "properties": {"density": {"bar": "met", "least_change_taken_as_resolved": "10%"}, "Young's modulus": {"bar": "missed, with an error in a change of 20%, against a bar of 13% and 44% for predicting no change", "least_change_taken_as_resolved": "22%"}, "refractive index": {"bar": "missed, with an error in a change of 11%, against a bar of 3.5% and 22% for predicting no change", "least_change_taken_as_resolved": "13%"}, "mean bond length": {"bar": "missed, with an error in a change of 2.7% among films, against a bar of 2% and 22% for predicting no change", "least_change_taken_as_resolved": "4%"}, "mean coordination number": {"bar": "missed, with an error in a change of 13% (15% among films), against a bar of 10% and 69% for predicting no change", "least_change_taken_as_resolved": "17%"}}, "failed": {"Tauc gap, between like materials": "an error in a change of 29%, against a bar of 9% and 24% for predicting no change"}}, "atoms_in_the_cell": {"Ge": 42, "Se": 58}, "density_g_per_cm3": 4.462, "youngs_modulus_gpa": 21.517, "mean_coordination": 2.82, "mean_bond_length_angstrom": 2.428, "formation_energy_ev_per_atom": -0.168, "static_dielectric_constant": 13.382, "refractive_index": 2.85, "tauc_gap_ev": 1.256, "bulk_modulus_gpa": 16.074, "shear_modulus_gpa": 8.425, "electronic_dielectric_constant": 7.756, "hse06_gap_between_levels_at_gamma_ev": 1.371, "failures": [], "structure_from_the_learned_potential": {"cubic_cell_side_angstrom": 14.013, "positions_angstrom": {"Ge": [[6.62, 2.96, 7.988], [13.634, 0.071, 2.629], [3.122, 6.674, 5.661], [7.428, 0.706, 13.242], [1.605, 11.509, 9.68], [11.704, 0.149, 10.495], [8.852, 13.347, 2.043], [8.504, 3.272, 0.612], [10.19, 10.404, 3.611], [3.989, 3.21, 10.171], [4.92, 9.041, 12.689], [11.386, 5.577, 3.35], [10.129, 2.773, 8.792], [5.577, 4.664, 2.201], [3.68, 4.065, 6.699], [4.428, 10.028, 6.287], [2.46, 13.768, 10.77], [9.949, 12.222, 5.416], [13.411, 9.377, 11.529], [12.135, 6.606, 9.256], [0.288, 5.692, 13.077], [1.059, 2.243, 12.169], [12.958, 10.454, 1.073], [5.599, 10.437, 9.779], [0.07, 3.683, 4.363], [5.744, 1.546, 2.505], [10.045, 6.863, 6.706], [8.289, 13.489, 9.697], [12.4, 4.515, 11.877], [1.778, 9.872, 4.402], [2.646, 0.648, 4.676], [11.824, 2.289, 2.446], [9.898, 7.013, 10.39], [0.721, 11.942, 5.734], [1.78, 8.303, 0.215], [5.619, 12.086, 11.608], [8.888, 8.269, 3.325], [7.472, 7.481, 0.702], [5.74, 6.077, 8.751], [2.278, 5.564, 2.668], [11.512, 12.913, 7.443], [7.888, 9.865, 7.181]], "Se": [[7.581, 3.039, 2.972], [6.671, 5.363, 0.046], [1.373, 10.433, 1.041], [4.744, 11.679, 7.986], [12.326, 6.365, 6.858], [9.479, 1.384, 10.85], [10.133, 4.982, 11.86], [4.949, 1.315, 4.73], [6.202, 8.409, 6.285], [2.085, 13.638, 2.659], [4.02, 11.011, 4.232], [10.435, 12.098, 9.48], [4.885, 0.176, 10.877], [7.892, 12.442, 12.199], [9.141, 6.119, 4.572], [6.652, 4.013, 10.111], [11.897, 9.1, 13.32], [6.588, 8.287, 2.75], [3.99, 7.464, 0.177], [2.41, 13.415, 6.66], [13.581, 11.645, 7.854], [2.19, 4.266, 12.833], [4.459, 2.743, 1.013], [7.812, 9.681, 9.529], [12.924, 13.122, 4.743], [0.186, 11.549, 11.674], [1.107, 2.146, 5.78], [12.62, 12.738, 0.824], [8.443, 1.678, 7.289], [1.89, 0.269, 13.096], [10.14, 9.232, 6.782], [4.504, 1.879, 8.003], [6.153, 4.782, 6.512], [12.374, 9.48, 3.179], [7.683, 12.002, 6.238], [9.263, 11.101, 1.493], [9.488, 0.211, 4.132], [6.455, 13.486, 1.505], [10.698, 4.295, 1.303], [4.313, 11.232, 13.389], [3.445, 7.606, 3.434], [7.274, 8.816, 12.762], [0.801, 5.978, 4.665], [11.721, 3.448, 4.786], [13.54, 4.73, 9.83], [9.718, 0.71, 0.339], [13.206, 8.746, 9.283], [4.145, 8.696, 10.458], [0.353, 6.731, 1.304], [1.222, 7.73, 11.927], [12.762, 2.34, 12.745], [8.777, 5.893, 8.41], [1.441, 1.81, 9.85], [0.122, 3.338, 2.056], [2.377, 8.877, 6.791], [9.786, 7.586, 1.215], [3.232, 5.247, 8.902], [12.045, 1.18, 8.119]]}}, "structure_relaxed_by_dft": {"cubic_cell_side_angstrom": 14.161, "positions_angstrom": {"Ge": [[6.807, 3.03, 8.066], [13.67, 14.152, 3.057], [2.973, 6.531, 5.732], [7.689, 0.698, 13.029], [1.86, 11.65, 10.048], [11.798, 0.049, 11.072], [8.762, 13.471, 2.048], [8.525, 3.143, 0.503], [10.264, 10.659, 3.549], [4.204, 3.241, 10.284], [5.034, 8.987, 12.798], [11.409, 5.58, 3.196], [10.158, 2.818, 9.177], [5.672, 4.642, 2.115], [3.758, 4.061, 6.802], [4.444, 9.944, 6.361], [2.519, 13.995, 11.018], [9.961, 12.355, 5.491], [13.565, 9.618, 11.666], [12.269, 6.919, 9.251], [0.289, 5.882, 13.15], [1.072, 2.423, 12.253], [13.087, 10.601, 1.091], [5.609, 10.514, 9.838], [14.083, 3.641, 4.278], [5.77, 1.514, 2.411], [10.156, 7.035, 6.648], [8.566, 13.216, 9.904], [12.553, 4.784, 11.909], [1.647, 9.98, 4.751], [2.646, 0.715, 4.658], [11.858, 2.228, 2.339], [9.98, 7.252, 10.281], [0.911, 12.06, 6.159], [1.848, 8.455, 0.226], [5.629, 12.131, 11.716], [8.977, 8.484, 3.265], [7.607, 7.488, 0.648], [5.927, 6.15, 8.796], [2.256, 5.505, 2.622], [11.754, 13.056, 7.847], [7.874, 10.025, 7.042]], "Se": [[7.654, 2.956, 2.878], [6.731, 5.401, 14.125], [1.366, 10.544, 1.13], [4.687, 11.66, 8.009], [12.483, 6.68, 6.85], [9.459, 1.226, 11.144], [10.343, 5.512, 12.032], [4.846, 1.667, 4.611], [6.279, 8.378, 6.347], [1.985, 13.712, 2.766], [3.939, 10.951, 4.343], [10.786, 12.072, 10.07], [4.964, 0.156, 11.21], [7.942, 12.382, 12.315], [9.238, 6.307, 4.528], [6.907, 4.1, 10.182], [12.036, 9.296, 13.427], [6.664, 8.364, 2.624], [4.038, 7.491, 0.196], [2.618, 13.714, 6.702], [14.154, 12.143, 8.415], [2.18, 4.437, 12.955], [4.635, 2.732, 0.79], [7.896, 10.029, 9.431], [13.088, 12.937, 5.121], [0.269, 11.746, 11.94], [0.972, 2.123, 5.712], [12.734, 12.903, 1.072], [8.689, 1.831, 7.404], [1.836, 0.471, 13.284], [10.178, 9.404, 6.79], [4.735, 1.872, 8.162], [6.22, 4.813, 6.541], [12.38, 9.511, 3.084], [7.52, 11.951, 5.783], [9.26, 11.259, 1.43], [9.586, 0.16, 4.064], [6.372, 13.496, 1.685], [10.648, 4.252, 1.196], [4.388, 11.171, 13.494], [3.491, 7.441, 3.582], [7.383, 8.736, 12.785], [0.701, 5.926, 4.577], [11.719, 3.438, 4.686], [13.637, 5.019, 9.836], [9.753, 0.654, 0.342], [13.333, 9.074, 9.385], [4.323, 8.632, 10.546], [0.402, 6.839, 1.245], [1.241, 7.932, 12.067], [12.881, 2.561, 12.69], [8.972, 5.936, 8.337], [1.635, 1.904, 9.98], [14.151, 3.369, 1.949], [2.422, 8.775, 6.974], [9.906, 7.676, 1.191], [3.416, 5.281, 9.007], [12.13, 1.239, 8.778]]}}, "run_times": ["melt and quench on a learned NEP in LAMMPS, and an anneal on PET-MAD-S 1.6, 6 runs (100 atoms): 879 to 1,271 s each on 4 vCPUs (AMD EPYC).", "r²SCAN+rVV10 relaxation in VASP, 6 runs (100 atoms): 599 to 1,491 s each on 16 vCPUs (AMD EPYC, Intel Xeon).", "r²SCAN response to a field in VASP, 4 runs (100 atoms): 952 to 1,137 s each on 16 vCPUs (Intel Xeon).", "r²SCAN+rVV10 force constants in VASP, 4 runs (100 atoms): 426 to 960 s each on 16 vCPUs (AMD EPYC, Intel Xeon).", "r²SCAN+rVV10 elastic constants in VASP, 6 runs (100 atoms): 595 to 1,159 s each on 16 vCPUs (AMD EPYC, Intel Xeon).", "HSE06 levels in VASP, 4 runs (100 atoms): 144 to 221 s each on 16 vCPUs (AMD EPYC, Intel Xeon).", "r²SCAN optical spectrum in VASP, 4 runs (100 atoms): 330 to 411 s each on 16 vCPUs (Intel Xeon)."]}